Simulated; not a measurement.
{"material": "amorphous SiO₂/largely crystalline HfO₂ with an oxide layer of V, at 10.9×10¹⁴ cations/cm²", "family": "thinner and thicker dipole layers between amorphous silica and largely crystalline hafnia", "design": {"dopant": "V", "codopant": null, "share": 50, "cations": 12}, "added_cations_1e14_per_cm2": {"V": 10.88}, "method": "Learned potentials made this structure. NEP89 quenched the two films, and PET-MAD relaxed them, and then, with every mass set to 25 u, melted the middle of the stack at 5000 K, held it at 3200 K for 4.5 ps, cooled it to 1400 K in 9 ps and then to 100 K, and relaxed it. r²SCAN at 500 eV (PAW, Γ point, dipole correction) then relaxed it for up to 12 steps, towards 0.12 eV/Å. Atoms tagged 0 stayed where the potentials put them, and those tagged 2 moved as one body. The undoped stacks' and crystalline oxides' values were calculated beforehand in the DFT code, with the same PAW files. A threshold shift is the vacuum step of a blank, which is the same stack with a layer of HfO₂, less this stack's. Each film's order is measured by the strongest Bragg peak of its outermost 12 cations, which is 1 in a perfect crystal. With only that many atoms, even a glass has a sizeable peak by chance. They are mostly atoms that are held during the melt, so either film can be less ordered nearer the layer. A cell counts only if a chain of bonds to oxygen joins the silica to the hafnia. By our own rule, a bond is within 1.25 times the sum of two covalent radii, or 3.1 Å for Ag, Cd, Hg, Tl, Pb, Bi and Po. This test wasn't applied to the blank's cells, or to those of the check against measurements. The blank's layer has as many cations as this one. What HSE06 adds to the blank is taken from a blank with eight.", "check_against_measurements": "At this dose the method failed its check. With La, Al and Y, mean shifts from the blank were 0.37 V off, where predicting no shift gives 0.29, though the three came out in the measured order. From the stack with no layer, which wasn't the check's zero, they were 0.20 V off. The measured values were interpolated or scaled from other doses, and the other elements and quantities are unchecked at this one. No measured shift was compared for V.", "limits": "There is no silicon channel, gate metal or fixed charge, and the layer was put at the interface by hand. The potentials have no explicit long-range electrostatics. PET-MAD's energies favour large dipoles more than r²SCAN's do, so it probably exaggerates differences between layers. The slab's free faces can set its gap. The melt's height is fixed by an assumed volume for each oxide, which the added thickness mostly repeats.", "zero_of_the_shifts": "The blank only adds HfO₂ to HfO₂, which should shift nothing, yet its vacuum step lies 0.41 ± 0.05 V from that of the stack with no layer, for an unknown cause. So the zero of these shifts is unsure by about that much, and those from the blank were mostly more negative than the measured ones.", "threshold_shift_of_all_cells_V": {"mean": -0.652, "standard_error": 0.079, "cells": 111, "mean_from_the_stack_with_no_layer": -0.259}, "r2SCAN": {"vacuum_step_hafnia_less_silica_eV": 0.729, "slab_gap_eV": 1.09, "highest_filled_state_shares": {"Si": 0.0, "O": 0.95, "Hf": 0.05, "V": 0.0}, "lowest_empty_state_shares": {"Si": 0.01, "O": 0.26, "Hf": 0.0, "V": 0.73}, "threshold_shift_V": -2.449, "largest_force_left_eV_per_angstrom": 0.631, "dopants": {"V": {"effective_coordination_number": 3.62, "oxygen_bond_angstrom": 1.706, "share_of_its_oxygens_on_Si": 0.25, "share_of_its_oxygens_on_Hf": 0.48}}, "strongest_Bragg_peak_of_the_outermost": {"Hf": 1.0, "Si": 0.55}, "fewest_bonds_to_cut_to_part_the_films": 5, "Si_O_Si_bridges": 42, "oxygens_on_one_Si": 12, "O_O_bonds": 0}, "structure_from_the_learned_potentials": {"cell_angstrom": [10.5, 10.5, 32.0], "elements": "Si O O Si Si O O O O Si O O O Si O Si O Si O O O O Si O Si Si Si Si O O Si O O O Si Si Si Si O O O O Si O O O Si O O O O O O O O Si O O O O O O O O O Si O Si O Si O Si O O O Hf O O Hf O Hf Hf Hf O O Hf Hf O Hf O O O Hf O Hf O O O O O Hf Hf O O Hf O Hf O O O O O O Hf Hf O O Hf O O O O O Hf O Hf O O O Hf O Hf O O O Hf Hf O O Hf O O O O O O O O O O O V O O O O O O O V O V O O O O O O V V O O O V V O O O O O V O V V V V", "tags": "011110101110101011011100011100110011010010000101001111111101111000100001212211212121211222211211112122212211112111122122121122222212211212112121111111111111111111111111111111111111111111", "positions_angstrom": [[6.169, 8.598, 8.558], [1.314, 9.767, 11.601], [9.901, 3.151, 9.804], [0.205, 8.6, 11.54], [8.04, 5.961, 11.862], [3.147, 6.063, 6.799], [3.312, 6.446, 11.228], [7.966, 6.501, 6.055], [5.404, 8.218, 9.919], [8.82, 7.959, 13.986], [8.064, 2.068, 18.596], [3.481, 0.656, 8.218], [2.4, 10.377, 19.425], [1.668, 5.991, 7.489], [6.691, 9.869, 11.576], [1.436, 3.488, 6.19], [3.976, 9.565, 11.658], [2.691, 10.382, 12.156], [7.749, 8.847, 8.749], [8.647, 2.868, 14.286], [4.988, 1.256, 10.217], [0.892, 7.149, 11.472], [9.06, 3.06, 6.535], [9.16, 4.525, 7.18], [2.323, 1.757, 8.406], [10.391, 3.94, 11.119], [5.502, 4.249, 12.422], [1.842, 6.223, 10.556], [2.502, 4.258, 5.176], [5.231, 5.897, 5.399], [8.756, 7.831, 9.486], [9.259, 4.986, 11.531], [0.892, 1.212, 8.928], [1.892, 6.64, 8.968], [5.418, 8.882, 11.39], [9.759, 2.016, 13.455], [6.396, 6.218, 6.542], [0.17, 7.368, 16.554], [6.425, 4.864, 7.48], [9.197, 1.808, 7.569], [8.243, 6.574, 13.343], [5.918, 7.503, 7.398], [6.14, 3.351, 6.903], [2.119, 2.193, 6.854], [5.834, 2.175, 7.972], [2.96, 2.828, 9.456], [3.899, 4.96, 5.826], [5.403, 7.615, 12.423], [10.445, 3.09, 5.595], [4.702, 3.563, 6.154], [1.718, 7.786, 16.106], [2.822, 1.412, 11.642], [1.289, 4.714, 10.815], [0.056, 2.908, 12.37], [6.654, 5.119, 11.779], [3.821, 2.276, 10.719], [4.502, 3.55, 11.4], [8.906, 0.732, 9.936], [7.493, 2.953, 6.02], [4.427, 5.293, 13.242], [7.987, 7.095, 10.717], [9.936, 8.726, 10.121], [2.685, 2.728, 13.974], [9.209, 6.753, 8.386], [0.376, 6.528, 6.568], [5.028, 0.92, 8.637], [9.707, 8.653, 12.806], [9.854, 1.72, 9.051], [5.696, 10.062, 8.137], [9.309, 6.097, 6.938], [1.32, 4.409, 7.549], [4.013, 6.813, 12.639], [7.375, 10.235, 25.006], [0.111, 9.58, 21.23], [2.121, 2.499, 26.771], [5.625, 3.871, 25.296], [8.882, 3.749, 23.09], [7.284, 1.046, 20.937], [3.877, 6.454, 26.399], [1.998, 8.891, 23.208], [2.125, 3.869, 25.298], [6.05, 10.046, 21.444], [9.124, 9.121, 25.299], [5.687, 0.996, 22.922], [5.628, 5.309, 26.822], [7.492, 2.241, 22.692], [0.298, 7.869, 22.57], [7.374, 7.709, 24.815], [0.377, 6.456, 26.399], [0.372, 7.708, 24.814], [9.125, 7.75, 26.772], [5.799, 8.74, 23.099], [9.533, 8.648, 19.638], [5.627, 0.059, 26.822], [3.968, 2.044, 22.714], [10.098, 2.044, 20.57], [3.647, 8.275, 18.267], [3.729, 4.659, 18.057], [2.122, 7.749, 26.774], [3.007, 7.767, 20.616], [2.124, 9.12, 25.3], [7.377, 6.456, 26.398], [3.87, 7.708, 24.816], [4.649, 9.179, 15.431], [0.375, 1.206, 26.396], [0.375, 10.233, 25.008], [0.261, 0.871, 22.089], [7.294, 6.135, 21.229], [10.16, 7.131, 20.735], [2.601, 3.787, 23.096], [0.371, 2.457, 24.812], [5.522, 8.438, 20.165], [4.977, 6.33, 22.452], [9.072, 4.906, 21.469], [7.613, 7.538, 22.81], [9.125, 0.059, 26.822], [3.868, 2.457, 24.813], [5.491, 4.751, 21.386], [0.377, 4.985, 25.009], [2.126, 0.058, 26.823], [9.07, 1.077, 23.012], [5.622, 2.5, 26.768], [4.729, 2.781, 20.914], [3.755, 7.965, 22.571], [2.128, 5.308, 26.824], [3.875, 1.206, 26.397], [9.122, 2.5, 26.768], [3.875, 4.984, 25.009], [5.623, 7.75, 26.77], [9.125, 3.871, 25.296], [3.986, 9.794, 21.6], [7.376, 1.207, 26.395], [3.874, 10.233, 25.009], [7.307, 3.623, 21.067], [2.159, 1.297, 22.472], [5.624, 9.121, 25.298], [3.342, 6.446, 19.092], [7.37, 2.46, 24.812], [5.6, 3.665, 23.156], [6.152, 2.073, 19.57], [9.126, 5.309, 26.822], [9.101, 8.821, 23.249], [7.376, 4.986, 25.006], [9.245, 6.319, 22.922], [1.443, 5.617, 18.825], [7.204, 2.149, 11.41], [7.493, 8.828, 14.391], [7.824, 7.646, 18.723], [6.201, 3.96, 18.63], [4.721, 2.102, 17.91], [7.734, 8.675, 21.058], [6.674, 7.265, 19.872], [2.624, 10.406, 13.784], [10.341, 5.758, 16.747], [6.743, 3.331, 16.197], [5.152, 0.253, 19.642], [2.044, 5.103, 15.047], [3.121, 7.526, 13.762], [9.837, 0.128, 18.746], [2.082, 4.916, 21.94], [2.411, 1.114, 16.227], [4.973, 3.682, 17.504], [0.178, 3.026, 17.974], [1.945, 6.444, 22.692], [6.532, 0.906, 14.927], [10.399, 8.114, 17.931], [3.336, 5.031, 20.758], [0.582, 4.442, 21.362], [9.674, 1.782, 18.918], [3.291, 4.288, 14.521], [0.251, 1.373, 14.548], [9.729, 7.782, 15.288], [8.992, 0.777, 12.721], [6.356, 9.683, 15.463], [6.995, 2.566, 14.813], [6.878, 9.619, 16.934], [4.364, 3.895, 15.702], [5.951, 3.25, 13.579], [4.203, 6.627, 16.049], [9.345, 4.922, 19.286], [0.102, 4.794, 18.214], [5.378, 6.093, 19.546], [3.665, 9.48, 19.681], [3.389, 7.874, 15.534], [2.013, 1.281, 14.726], [7.876, 0.722, 11.363]]}, "structure_after_r2SCAN": {"cell_angstrom": [10.5, 10.5, 32.0], "elements": "Si O O Si Si O O O O Si O O O Si O Si O Si O O O O Si O Si Si Si Si O O Si O O O Si Si Si Si O O O O Si O O O Si O O O O O O O O Si O O O O O O O O O Si O Si O Si O Si O O O Hf O O Hf O Hf Hf Hf O O Hf Hf O Hf O O O Hf O Hf O O O O O Hf Hf O O Hf O Hf O O O O O O Hf Hf O O Hf O O O O O Hf O Hf O O O Hf O Hf O O O Hf Hf O O Hf O O O O O O O O O O O V O O O O O O O V O V O O O O O O V V O O O V V O O O O O V O V V V V", "tags": "011110101110101011011100011100110011010010000101001111111101111000100001212211212121211222211211112122212211112111122122121122222212211212112121111111111111111111111111111111111111111111", "positions_angstrom": [[6.169, 8.598, 8.558], [1.373, 9.752, 11.572], [9.908, 3.159, 9.786], [0.236, 8.613, 11.534], [8.084, 5.956, 11.888], [3.147, 6.063, 6.799], [3.285, 6.5, 11.354], [7.966, 6.501, 6.055], [5.423, 8.202, 9.919], [8.939, 7.955, 14.02], [8.357, 2.095, 18.643], [3.481, 0.656, 8.218], [2.633, 10.394, 19.292], [1.668, 5.991, 7.489], [6.725, 9.842, 11.556], [1.436, 3.488, 6.19], [4.02, 9.576, 11.643], [2.736, 10.381, 12.158], [7.749, 8.847, 8.749], [8.703, 2.918, 14.146], [5.006, 1.275, 10.207], [0.854, 7.137, 11.441], [9.06, 3.06, 6.535], [9.16, 4.525, 7.18], [2.323, 1.757, 8.406], [10.429, 3.939, 11.102], [5.512, 4.262, 12.443], [1.874, 6.241, 10.583], [2.502, 4.258, 5.176], [5.231, 5.897, 5.399], [8.763, 7.836, 9.495], [9.288, 4.959, 11.55], [0.892, 1.212, 8.928], [1.892, 6.64, 8.968], [5.442, 8.848, 11.403], [9.832, 2.008, 13.411], [6.396, 6.218, 6.542], [0.31, 7.264, 16.556], [6.425, 4.864, 7.48], [9.197, 1.808, 7.569], [8.322, 6.595, 13.349], [5.918, 7.503, 7.398], [6.14, 3.351, 6.903], [2.119, 2.193, 6.854], [5.834, 2.175, 7.972], [2.974, 2.829, 9.446], [3.899, 4.96, 5.826], [5.437, 7.592, 12.426], [10.445, 3.09, 5.595], [4.702, 3.563, 6.154], [1.877, 7.554, 16.156], [2.86, 1.416, 11.642], [1.318, 4.722, 10.789], [0.143, 2.874, 12.314], [6.695, 5.115, 11.827], [3.842, 2.294, 10.72], [4.528, 3.578, 11.384], [8.914, 0.72, 9.918], [7.493, 2.953, 6.02], [4.458, 5.283, 13.286], [8.02, 7.071, 10.719], [9.933, 8.747, 10.128], [2.735, 2.71, 14.043], [9.209, 6.753, 8.386], [0.376, 6.528, 6.568], [5.028, 0.92, 8.637], [9.786, 8.678, 12.827], [9.854, 1.72, 9.051], [5.696, 10.062, 8.137], [9.309, 6.097, 6.938], [1.32, 4.409, 7.549], [4.021, 6.862, 12.789], [7.572, 10.364, 24.982], [0.335, 9.574, 21.185], [2.318, 2.629, 26.748], [5.822, 4.0, 25.272], [9.068, 3.866, 23.065], [7.504, 1.102, 20.937], [4.074, 6.584, 26.375], [2.158, 9.044, 23.154], [2.322, 3.999, 25.274], [6.251, 10.118, 21.37], [9.321, 9.25, 25.275], [5.871, 1.069, 22.852], [5.824, 5.438, 26.798], [7.743, 2.317, 22.696], [0.477, 7.924, 22.575], [7.57, 7.838, 24.791], [0.574, 6.585, 26.375], [0.569, 7.837, 24.79], [9.322, 7.88, 26.748], [5.984, 8.821, 23.027], [9.758, 8.65, 19.623], [5.824, 0.189, 26.798], [4.209, 2.188, 22.702], [10.448, 1.915, 20.574], [3.805, 8.246, 17.947], [4.019, 4.653, 18.038], [2.319, 7.879, 26.75], [3.316, 7.854, 20.435], [2.321, 9.249, 25.276], [7.574, 6.585, 26.374], [4.066, 7.837, 24.792], [4.933, 9.142, 15.52], [0.572, 1.336, 26.372], [0.572, 10.363, 24.984], [0.55, 0.807, 22.193], [7.452, 6.224, 21.261], [10.315, 7.125, 20.745], [2.817, 3.926, 23.055], [0.568, 2.587, 24.788], [5.824, 8.628, 19.789], [5.083, 6.423, 22.396], [9.269, 5.024, 21.464], [7.822, 7.653, 22.806], [9.322, 0.188, 26.798], [4.065, 2.587, 24.789], [5.689, 4.849, 21.378], [0.574, 5.114, 24.985], [2.322, 0.188, 26.799], [9.323, 1.192, 22.993], [5.819, 2.63, 26.744], [4.966, 2.914, 20.874], [3.916, 8.041, 22.556], [2.325, 5.437, 26.8], [4.072, 1.336, 26.373], [9.319, 2.63, 26.744], [4.072, 5.113, 24.985], [5.82, 7.88, 26.746], [9.322, 4.001, 25.272], [4.186, 9.805, 21.49], [7.573, 1.336, 26.371], [4.071, 10.363, 24.985], [7.521, 3.686, 21.034], [2.42, 1.413, 22.431], [5.821, 9.251, 25.274], [3.563, 6.434, 18.993], [7.567, 2.589, 24.788], [5.799, 3.784, 23.135], [6.458, 2.211, 19.587], [9.323, 5.439, 26.798], [9.294, 8.951, 23.205], [7.573, 5.116, 24.982], [9.433, 6.427, 22.947], [1.665, 5.614, 18.777], [7.22, 2.105, 11.407], [7.664, 8.874, 14.454], [8.087, 7.521, 18.702], [6.535, 4.081, 18.591], [5.134, 2.158, 17.859], [7.915, 8.722, 20.987], [6.894, 7.348, 19.829], [2.668, 10.415, 13.776], [10.431, 5.673, 16.763], [6.96, 3.568, 16.096], [5.306, 0.407, 19.642], [2.193, 4.984, 15.336], [3.286, 7.573, 13.98], [10.069, 0.093, 18.684], [2.28, 5.013, 21.888], [2.429, 1.021, 16.251], [5.322, 3.75, 17.47], [0.459, 2.991, 17.983], [2.166, 6.579, 22.601], [6.725, 1.004, 15.09], [10.579, 8.065, 17.914], [3.511, 5.096, 20.684], [0.774, 4.512, 21.366], [9.97, 1.741, 18.941], [3.39, 4.248, 14.631], [0.288, 1.383, 14.537], [9.891, 7.711, 15.277], [9.061, 0.764, 12.676], [6.562, 9.726, 15.564], [7.095, 2.645, 14.786], [7.101, 9.598, 17.031], [4.537, 3.783, 15.699], [5.974, 3.192, 13.537], [4.425, 6.497, 16.093], [9.577, 4.884, 19.308], [0.314, 4.743, 18.223], [5.586, 6.177, 19.532], [3.921, 9.564, 19.629], [3.624, 7.858, 15.968], [2.052, 1.254, 14.751], [7.908, 0.69, 11.362]]}, "notes_on_the_results": {"note": "This is one small cell. Its step scatters from cell to cell by 0.6 to 1.2 V, depending on the layer, so only the mean of many is a prediction. A state's shares are as the DFT code divides it among the atoms, and another division would give other shares. In 27 of the 111 cells in the mean, cutting 3 bonds or fewer would part the two films. The other 84 have a mean shift of −0.61 ± 0.08 V."}, "run_times": ["melt and quench of 2 cells with the learned potential PET-MAD, 64 runs (186 atoms): 2,496 to 8,073 s each on 4 vCPUs (AMD EPYC, Intel Xeon).", "r²SCAN relaxation, 127 runs (186 atoms): 136 to 1,476 s each on 16 vCPUs (AMD EPYC, Intel Xeon).", "HSE06 single point, 4 runs (186 atoms): 783 to 1,793 s each on 16 vCPUs (AMD EPYC, Intel Xeon)."]}